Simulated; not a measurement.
{"formula": "Cu2CdIn2Se5", "space_group": "Cm", "property": "effective masses", "method": {"name": "HSE06 with spin–orbit coupling and without phonons, as the bare bands' conductivity masses, averaged over each edge's carriers at 300 K", "program": "dft"}, "notes": ["The remaining notes are on the crystal's structure and ground state.", "r²SCAN+rVV10 puts Cu's and Ag's filled d levels too high, so such a compound's gap is typically 0.6 to 1.1 eV too narrow, and can close."], "caution": "Some of these results are doubtful; see the notes after them.", "values": {"electron_mass_mₑ": 0.091, "electron_mass_in_the_lightest_direction_mₑ": 0.085, "electron_mass_in_the_heaviest_direction_mₑ": 0.095, "electron_density_of_states_mass_mₑ": 0.083, "effective_density_of_conduction_states_at_300_K_per_cm3": 6e+17, "hole_mass_mₑ": 0.56, "hole_mass_in_the_lightest_direction_mₑ": 0.24, "hole_mass_in_the_heaviest_direction_mₑ": 17, "hole_density_of_states_mass_mₑ": 0.93, "effective_density_of_valence_states_at_300_K_per_cm3": 2.3e+19}, "structure": {"cell": {"a": 21.541, "b": 4.139, "c": 5.826, "beta": 105.61}, "sites": [["Cu", "2a", 0, 0, 0], ["Cu", "2a", 0.1914, 0, 0.1984], ["Cd", "2a", 0.4007, 0, 0.417], ["In", "2a", 0.5951, 0, 0.6087], ["In", "2a", 0.7939, 0, 0.8169], ["Se", "2a", 0.0953, 0, 0.3332], ["Se", "2a", 0.288, 0, 0.5324], ["Se", "2a", 0.4988, 0, 0.7927], ["Se", "2a", 0.6948, 0, 0.9895], ["Se", "2a", 0.9031, 0, 0.1385]], "relaxed_in": "r²SCAN+rVV10", "starting_structure": "a calculated one, made by putting other elements into a structure from the Materials Project or the Crystallography Open Database and relaxing it with the learned potential PET-OMat"}, "ground_state": {"method": "r²SCAN+rVV10", "program": "dft", "energy_above_hull_meV_per_atom": 11, "magnetic_order": "none"}, "notes_on_the_results": {"notes": ["Electrons at 300 K, from the DFT code's levels in HSE06, with spin–orbit coupling. The sums are on a k-mesh of 56,448 points, which is filled where there are carriers. HSE06's levels were found at 96 distinct points, and give a gap of 0.58 eV. The electrons lie in one valley at Γ.", "Over all their valleys, the conductivity mass is 0.085 mₑ at 2° from c, 0.095 at 2° from the normal to the bc plane and 0.095 along b, with a harmonic mean of 0.091. The density-of-states mass is 0.083 mₑ, and so the complexity factor is 0.9, which is that mass over the conductivity mass's harmonic mean in all three directions, both unrounded, to the power 3/2. Among the calculated states within 0.1 eV of the edge, the next band lies at least 1.85 eV higher at the same wavevector.", "By our limits, HSE06 was made self-consistent on a thinned k-mesh here. In our tests such a mesh left light masses up to 7% off where the direct gap was under 0.8 eV.", "The least direct gap is only 0.58 eV. Light masses often go nearly as that gap, and then share HSE06's error in it. Their mean at 300 K can be well above the mass at the edge itself.", "Holes at 300 K, from the DFT code's levels in HSE06, with spin–orbit coupling. The sums are on a k-mesh of 10,080 points, which is filled where there are carriers. HSE06's levels were found at 324 distinct points, and give a gap of 0.58 eV. The holes lie in one valley at Γ.", "Over all their valleys, the conductivity mass is 0.24 mₑ along b, 0.91 along c and 17.5 normal to the bc plane, with a harmonic mean of 0.56. The density-of-states mass is 0.93 mₑ, and so the complexity factor is 2.1, which is that mass over the conductivity mass's harmonic mean in all three directions, both unrounded, to the power 3/2. Among the calculated states within 0.1 eV of the edge, the next band lies at least 0.10 eV lower at the same wavevector."], "on_the_method": {"known_error": "We have no test on so narrow a gap, and in our tests on 15 crystals without moments and with gaps over 1 eV, HSE06's electron masses were typically 10% from the measured ones, while holes' are less sure."}}, "run_times": {"this_property": ["HSE06 single point with band energies, 2 runs (10 atoms, 64 k-points): 46 s (bands at 1 k-point) and 61 s (bands at 5 k-points) on 16 vCPUs (AMD EPYC).", "HSE06 single point (10 atoms, 64 k-points): 2.4 min on 16 vCPUs (AMD EPYC).", "r²SCAN single point with band energies, 2 runs (10 atoms, 25 k-points, bands at 64 k-points): 41 to 47 s each on 4 vCPUs (AMD EPYC).", "HSE06+SOC single point with band energies, 62 runs (10 atoms, 25 k-points): from 1.9 min (bands at 1 k-point) to 3.9 min (bands at 8 k-points) on 32 vCPUs (AMD EPYC), summing to 3.0 h.", "Together these used 97 vCPU-hours."]}}